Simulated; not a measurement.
{"formula": "MnHf(AsO4)2", "space_group": "I-4m2", "property": "magnetic ground state among collinear orders", "method": {"name": "r²SCAN+U (U = 1.7 eV on Mn)", "program": "dft", "known_error": "On oxides and halides with a U in our tests, it told rightly whether a magnet has a net moment or is an antiferromagnet in 158 of 184, missed measured ordered moments by 0.3 μB on average, and gave an order to 10 of 11 that really have none. Its competing phases and elements may have used one too. Put on one zero, their energies agreed within 0.13 meV per atom in nine of ten, but about one magnetic run in fifty ended in another state."}, "notes": ["The moments are spins alone, and a site's is that within a sphere whose radius is about 0.4 of its atom's shortest bond.", "The values with spin–orbit coupling rest on a further run, with no atom moved and the spins started along c. All the others leave it out.", "In our tests on oxides of divalent Mn or Ni, the gap in r²SCAN with a U was mostly too narrow, by up to 1.8 eV."], "caution": "Some of these results are doubtful; see the notes after them.", "values": {"magnetic_order": "antiferromagnetic", "kind_of_order_is_decided_in_this_method": true, "net_moment_μB_per_formula_unit": 0.0, "site_moments_μB": {"Mn": [4.3, -4.3]}, "with_spin_orbit": {"sizes_of_spin_moments_μB": {"Mn": 4.3}}, "without_it_on_the_same_k_points": {"sizes_of_spin_moments_μB": {"Mn": 4.3}}, "list_of_orders": [{"order": "the ground state's order (spins opposed in half of the Mn–Mn pairs at 5.68 Å, none at 6.14 Å and all at 6.76 Å)", "energy_meV_per_magnetic_atom": -4.5}, {"order": "spins opposed in half of the Mn–Mn pairs at 5.68 Å, all at 6.14 Å and all at 6.76 Å", "energy_meV_per_magnetic_atom": -4.5}, {"order": "spins opposed in half of the Mn–Mn pairs at 5.68 Å, all at 6.14 Å and half at 6.76 Å", "energy_meV_per_magnetic_atom": -2.5}, {"order": "spins opposed in all of the Mn–Mn pairs at 5.68 Å, none at 6.14 Å and none at 6.76 Å", "energy_meV_per_magnetic_atom": -1.2}, {"order": "parallel spins", "energy_meV_per_magnetic_atom": 0}]}, "structure": {"cell": {"a": 6.764, "c": 6.135}, "sites": [["Mn", "2a", 0, 0, 0], ["Hf", "2c", 0, 0.5, 0.25], ["As", "2b", 0, 0, 0.5], ["As", "2d", 0, 0.5, 0.75], ["O", "8i", 0.192, 0, 0.6741], ["O", "8i", 0.3174, 0, 0.0615]], "relaxed_in": "r²SCAN+U (U = 1.7 eV on Mn)", "starting_structure": "a calculated one from the Alexandria database"}, "ground_state": {"method": "r²SCAN+U", "program": "dft", "energy_above_hull_meV_per_atom": 6}, "notes_on_the_results": {"notes": ["By their coarse meshes of k-points, the list's energies can be several meV off.", "Spins are opposed in half of the Mn–Mn pairs at 5.68 Å and in none at 6.14 Å. The spins form alternating (110) layers, 4.8 Å apart.", "This is the lowest state found from five collinear starts. The list's distances and energies, per Mn, are from rougher runs with fewer k-points, on the structure relaxed from parallel spins. With the full k-points, and relaxed only where that promised a gain, this state lies 4.5 meV per Mn below parallel spins. Relaxing this order promised next to no gain, so its structure is the one to which the parallel start relaxed."]}}